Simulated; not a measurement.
{"material": "amorphous SiO₂/largely crystalline HfO₂ with an oxide layer of 50% Li and 50% Lu", "family": "dipole layers between amorphous silica and largely crystalline hafnia", "design": {"dopant": "Li", "codopant": "Lu", "share": 50}, "added_cations_1e14_per_cm2": {"Li": 3.63, "Lu": 3.63}, "method": "Learned potentials made this structure. NEP89 quenched the two films, and PET-MAD relaxed them, and then, with every mass set to 25 u, melted the middle of the stack at 5000 K, held it at 3200 K for 4.5 ps, cooled it to 1400 K in 9 ps and then to 100 K, and relaxed it. r²SCAN at 500 eV (PAW, Γ point, dipole correction) then relaxed it for up to 12 steps, towards 0.12 eV/Å. Atoms tagged 0 stayed where the potentials put them, and those tagged 2 moved as one body. The undoped stacks' and crystalline oxides' values were calculated beforehand in the DFT code, with the same PAW files. A threshold shift is the vacuum step of a blank, which is the same stack with a layer of HfO₂, less this stack's.", "check_against_measurements": "This method missed its check: for six elements, differences between mean shifts were 0.32 V off, where 0.25 was allowed and predicting no change gives 0.44. That supports a large change's direction, and not its size. The other quantities are unchecked. No measured shift was compared for Li. No measured shift was compared for Lu.", "limits": "There is no silicon channel, gate metal or fixed charge, and the layer was put at the interface by hand. The potentials have no explicit long-range electrostatics. PET-MAD's energies favour large dipoles more than r²SCAN's do, so it probably exaggerates differences between layers. The slab's free faces can set its gap. The melt's height is fixed by an assumed volume for each oxide, which the added thickness mostly repeats.", "note": "This is one small glass. Its step scatters from glass to glass by 0.6 to 1.2 V, depending on the layer, so only the mean of many is a prediction. A state's shares are as the DFT code divides it among the atoms, and another division would give other shares.", "zero_of_the_shifts": "The blank only adds HfO₂ to HfO₂, which should shift nothing, yet its vacuum step lies 0.26 ± 0.05 V from that of the stack with no layer, for an unknown cause. So the zero of these shifts is unsure by about that much, and those from the blank were mostly more negative than the measured ones.", "threshold_shift_of_all_cells_V": {"mean": -0.632, "standard_error": 0.084, "cells": 128, "mean_from_the_stack_with_no_layer": -0.367}, "r2SCAN": {"vacuum_step_hafnia_less_silica_eV": -2.503, "slab_gap_eV": 3.513, "highest_filled_state_shares": {"O": 0.92, "Si": 0.03, "Hf": 0.0, "Lu": 0.05, "Li": 0.0}, "lowest_empty_state_shares": {"O": 0.39, "Si": 0.0, "Hf": 0.61, "Lu": 0.0, "Li": 0.0}, "threshold_shift_V": 0.877, "largest_force_left_eV_per_angstrom": 1.193, "dopants": {"Li": {"effective_coordination_number": 2.8, "oxygen_bond_angstrom": 1.937, "share_of_its_oxygens_on_Si": 0.91, "share_of_its_oxygens_on_Hf": 0.18}, "Lu": {"effective_coordination_number": 5.39, "oxygen_bond_angstrom": 2.22, "share_of_its_oxygens_on_Si": 0.81, "share_of_its_oxygens_on_Hf": 0.33}}, "Si_O_Si_bridges": 39, "oxygens_on_one_Si": 18, "O_O_bonds": 0}, "structure_from_the_learned_potentials": {"cell_angstrom": [10.5, 10.5, 28.0], "elements": "O Si O O O O O O O O O O O Si Si Si O O Si Si O O O O Si Si O Si Si O Si O Si O O O O Si O Si Si O O O Si O O O O O Si O O O O O O O Si O Si O Si O O Si Si Si Si O O O O Hf O O O Hf O O O Hf O O Hf O O Hf Hf O O Hf O O O O Hf O O O O Hf Hf O Hf O Hf Hf O Hf O O O Hf O O Hf O O Hf O O O Hf Hf O Hf O O O O Hf Hf O O Hf O O O O O Hf O O Lu O O Li Li Lu O O Lu Li O O O O Lu Li", "tags": "1001100011101111001100100000111001101100011111010110100111100001110011001211212221112211222111111221212222212112122211212211211122122112211122211111111111111111", "positions_angstrom": [[8.634, 10.052, 12.1], [8.002, 7.991, 6.033], [7.133, 3.147, 7.404], [7.943, 6.508, 9.393], [1.35, 5.544, 10.648], [8.863, 3.274, 5.496], [6.727, 7.056, 5.646], [1.797, 2.548, 8.483], [9.191, 7.808, 12.824], [5.148, 5.128, 13.052], [3.466, 8.996, 10.541], [3.029, 1.208, 6.569], [8.948, 5.901, 14.602], [8.198, 0.836, 12.969], [0.07, 2.578, 11.914], [5.25, 4.207, 14.403], [7.755, 9.486, 5.372], [6.931, 1.698, 5.147], [5.224, 6.133, 11.725], [3.905, 8.99, 13.932], [6.109, 5.636, 7.779], [7.339, 0.576, 7.508], [10.298, 2.722, 10.349], [2.779, 5.827, 8.385], [5.842, 5.8, 6.192], [6.678, 1.872, 8.274], [9.803, 2.257, 7.952], [6.895, 0.259, 5.949], [4.717, 9.056, 9.534], [0.747, 6.404, 13.13], [1.126, 5.152, 12.195], [10.271, 7.116, 8.164], [10.006, 3.238, 6.634], [0.75, 9.1, 11.812], [4.333, 1.274, 11.17], [5.298, 10.439, 5.951], [5.914, 5.331, 10.448], [5.886, 0.972, 10.86], [10.113, 4.796, 7.079], [2.876, 5.554, 6.785], [8.895, 7.682, 8.823], [6.811, 1.923, 9.877], [9.385, 1.909, 12.775], [5.963, 7.44, 12.059], [9.682, 8.865, 11.669], [1.565, 1.983, 12.171], [8.03, 8.326, 7.618], [3.399, 3.897, 10.241], [1.516, 6.285, 6.2], [5.926, 9.964, 10.238], [9.927, 6.981, 13.999], [4.183, 9.732, 8.117], [6.717, 1.135, 12.273], [0.881, 2.665, 5.984], [4.234, 6.1, 6.062], [9.263, 8.554, 10.128], [10.415, 4.112, 12.462], [3.749, 1.641, 15.572], [2.867, 5.362, 9.963], [3.01, 3.944, 6.592], [10.464, 6.344, 6.74], [6.355, 4.455, 5.377], [4.367, 0.51, 7.155], [0.041, 5.087, 18.397], [0.805, 0.447, 9.593], [6.352, 6.303, 9.223], [2.219, 2.569, 6.903], [7.271, 3.165, 5.791], [0.42, 1.9, 9.09], [5.447, 7.659, 9.176], [9.401, 7.14, 5.734], [5.075, 1.674, 8.057], [7.531, 10.352, 18.391], [9.106, 10.196, 22.425], [4.698, 9.652, 18.571], [0.452, 7.476, 19.177], [5.606, 8.733, 21.031], [0.482, 3.501, 17.238], [2.106, 0.956, 20.845], [2.107, 3.481, 21.033], [7.357, 0.99, 22.8], [9.071, 6.56, 18.651], [2.31, 9.775, 17.444], [0.058, 10.227, 18.474], [7.355, 7.614, 21.321], [3.854, 6.24, 22.792], [7.288, 7.322, 19.282], [3.835, 3.006, 17.081], [2.107, 10.198, 22.426], [3.857, 9.048, 22.852], [9.104, 0.95, 20.842], [5.804, 0.734, 18.727], [9.079, 2.562, 17.194], [0.424, 10.216, 15.672], [2.407, 4.621, 13.02], [5.33, 4.178, 18.019], [7.146, 3.395, 17.23], [3.856, 0.99, 22.796], [2.106, 8.731, 21.034], [6.593, 4.186, 15.373], [5.607, 6.207, 20.84], [1.908, 6.051, 18.737], [3.856, 2.365, 21.326], [9.106, 3.476, 21.036], [5.606, 4.95, 22.422], [7.353, 3.8, 22.851], [3.855, 7.617, 21.323], [2.304, 0.252, 15.505], [7.355, 9.048, 22.848], [3.938, 8.313, 17.398], [3.784, 1.86, 18.933], [0.358, 3.797, 22.851], [2.434, 4.294, 17.885], [5.607, 10.199, 22.425], [9.108, 8.727, 21.033], [0.354, 6.238, 22.801], [9.047, 1.03, 18.696], [3.832, 6.98, 19.112], [9.11, 6.2, 20.84], [1.851, 0.78, 18.754], [2.1, 6.205, 20.842], [3.857, 3.8, 22.851], [0.399, 2.203, 19.206], [0.411, 8.666, 16.9], [0.356, 7.611, 21.326], [9.164, 7.815, 17.199], [5.802, 6.076, 18.637], [5.442, 7.076, 16.998], [0.357, 9.047, 22.853], [7.356, 6.241, 22.792], [3.876, 9.29, 15.594], [2.106, 4.949, 22.424], [7.355, 2.363, 21.326], [7.683, 5.248, 17.835], [2.757, 10.158, 13.579], [0.357, 2.362, 21.325], [5.606, 3.482, 21.031], [5.827, 1.808, 16.948], [7.318, 2.34, 19.174], [2.165, 7.146, 17.027], [5.609, 0.956, 20.844], [9.106, 4.948, 22.425], [0.354, 0.988, 22.797], [5.092, 2.763, 13.68], [2.135, 0.017, 11.156], [7.782, 0.78, 14.508], [3.352, 7.508, 13.728], [9.722, 4.254, 14.311], [6.625, 9.004, 12.247], [2.235, 5.921, 14.841], [0.425, 7.594, 15.147], [5.326, 9.62, 13.552], [5.692, 0.942, 14.581], [7.463, 6.081, 15.62], [3.987, 4.493, 15.445], [0.759, 4.348, 15.546], [1.804, 1.887, 17.027], [3.691, 6.323, 11.051], [3.555, 3.025, 12.084], [2.575, 7.713, 11.776]]}, "structure_after_r2SCAN": {"cell_angstrom": [10.5, 10.5, 28.0], "elements": "O Si O O O O O O O O O O O Si Si Si O O Si Si O O O O Si Si O Si Si O Si O Si O O O O Si O Si Si O O O Si O O O O O Si O O O O O O O Si O Si O Si O O Si Si Si Si O O O O Hf O O O Hf O O O Hf O O Hf O O Hf Hf O O Hf O O O O Hf O O O O Hf Hf O Hf O Hf Hf O Hf O O O Hf O O Hf O O Hf O O O Hf Hf O Hf O O O O Hf Hf O O Hf O O O O O Hf O O Lu O O Li Li Lu O O Lu Li O O O O Lu Li", "tags": "1001100011101111001100100000111001101100011111010110100111100001110011001211212221112211222111111221212222212112122211212211211122122112211122211111111111111111", "positions_angstrom": [[9.14, 10.477, 11.961], [8.002, 7.991, 6.033], [7.133, 3.147, 7.404], [7.966, 6.519, 9.438], [1.33, 5.655, 10.514], [8.863, 3.274, 5.496], [6.727, 7.056, 5.646], [1.797, 2.548, 8.483], [9.035, 8.129, 12.641], [4.89, 4.913, 12.802], [3.478, 8.997, 10.519], [3.029, 1.208, 6.569], [8.646, 6.007, 14.107], [8.243, 0.865, 12.962], [-0.087, 2.594, 11.923], [5.117, 4.183, 14.217], [7.755, 9.486, 5.372], [6.931, 1.698, 5.147], [5.158, 6.071, 11.708], [3.756, 9.082, 13.724], [6.109, 5.636, 7.779], [7.339, 0.576, 7.508], [10.182, 2.489, 10.351], [2.779, 5.827, 8.385], [5.842, 5.8, 6.192], [6.678, 1.872, 8.274], [9.803, 2.257, 7.952], [6.895, 0.259, 5.949], [4.721, 9.065, 9.509], [0.542, 6.511, 12.876], [0.986, 5.225, 12.016], [10.271, 7.116, 8.164], [10.006, 3.238, 6.634], [0.816, 8.981, 11.566], [4.342, 1.317, 11.15], [5.298, 10.439, 5.951], [5.947, 5.379, 10.454], [5.89, 0.973, 10.849], [10.113, 4.796, 7.079], [2.876, 5.554, 6.785], [8.895, 7.682, 8.823], [6.812, 1.925, 9.877], [9.182, 2.213, 12.96], [5.928, 7.153, 12.492], [9.741, 9.056, 11.493], [1.397, 1.977, 12.236], [8.03, 8.326, 7.618], [3.332, 3.898, 10.276], [1.516, 6.285, 6.2], [5.914, 9.952, 10.252], [9.698, 7.096, 13.689], [4.183, 9.732, 8.117], [6.77, 1.009, 12.226], [0.881, 2.665, 5.984], [4.234, 6.1, 6.062], [9.171, 8.719, 10.016], [10.276, 4.202, 12.191], [3.477, 1.834, 15.294], [2.863, 5.369, 9.936], [3.01, 3.944, 6.592], [10.464, 6.344, 6.74], [6.355, 4.455, 5.377], [4.367, 0.51, 7.155], [-0.256, 5.368, 18.023], [0.843, 0.384, 9.46], [6.384, 6.308, 9.203], [2.219, 2.569, 6.903], [7.271, 3.165, 5.791], [0.415, 1.851, 9.052], [5.495, 7.673, 9.242], [9.401, 7.14, 5.734], [5.075, 1.674, 8.057], [7.233, 10.582, 18.079], [8.802, 10.447, 22.062], [4.378, 9.92, 18.251], [0.162, 7.739, 18.823], [5.301, 8.984, 20.668], [0.179, 3.725, 16.914], [1.802, 1.207, 20.482], [1.802, 3.732, 20.67], [7.052, 1.241, 22.438], [8.757, 6.849, 18.276], [2.022, 9.981, 17.085], [-0.233, 10.488, 18.105], [7.051, 7.865, 20.958], [3.55, 6.491, 22.429], [6.979, 7.612, 18.924], [3.544, 3.21, 16.778], [1.802, 10.449, 22.063], [3.553, 9.299, 22.489], [8.8, 1.201, 20.479], [5.52, 0.978, 18.391], [8.782, 2.797, 16.853], [0.19, 10.402, 15.296], [2.23, 4.706, 12.88], [5.043, 4.402, 17.693], [6.887, 3.682, 16.914], [3.552, 1.241, 22.433], [1.802, 8.982, 20.671], [6.452, 4.454, 15.077], [5.302, 6.458, 20.477], [1.598, 6.288, 18.379], [3.552, 2.616, 20.962], [8.802, 3.727, 20.673], [5.302, 5.2, 22.058], [7.049, 4.051, 22.488], [3.55, 7.868, 20.96], [2.07, 0.463, 15.157], [7.051, 9.299, 22.485], [3.661, 8.544, 17.094], [3.482, 2.108, 18.633], [0.053, 4.048, 22.488], [2.138, 4.535, 17.541], [5.303, 10.45, 22.062], [8.803, 8.978, 20.67], [0.049, 6.489, 22.438], [8.746, 1.264, 18.33], [3.531, 7.254, 18.799], [8.805, 6.451, 20.477], [1.549, 1.003, 18.384], [1.796, 6.456, 20.479], [3.552, 4.051, 22.488], [0.099, 2.445, 18.867], [0.121, 8.889, 16.544], [0.051, 7.862, 20.963], [8.848, 8.122, 16.861], [5.524, 6.309, 18.28], [5.119, 7.289, 16.654], [0.052, 9.298, 22.49], [7.051, 6.492, 22.43], [3.792, 9.597, 15.337], [1.801, 5.2, 22.061], [7.05, 2.614, 20.964], [7.392, 5.439, 17.698], [2.612, 10.219, 13.312], [0.052, 2.613, 20.962], [5.302, 3.733, 20.668], [5.583, 2.042, 16.627], [7.034, 2.565, 18.852], [1.916, 7.359, 16.696], [5.304, 1.207, 20.481], [8.802, 5.199, 22.062], [0.05, 1.239, 22.434], [5.15, 2.691, 13.627], [2.128, 0.05, 11.063], [7.729, 0.55, 14.445], [3.186, 7.603, 13.674], [9.324, 4.327, 13.915], [6.327, 8.818, 12.053], [1.98, 6.071, 14.626], [0.141, 7.652, 14.898], [5.188, 9.615, 13.272], [5.633, 0.84, 14.49], [6.798, 6.538, 14.16], [3.824, 4.541, 15.168], [0.442, 4.558, 15.243], [1.492, 2.101, 16.689], [3.695, 6.371, 10.978], [3.432, 3.005, 12.108], [2.348, 7.7, 11.416]]}, "run_times": ["melt and quench of 2 cells with the learned potential PET-MAD, 64 runs (160 atoms): 1,886 to 5,383 s each on 4 vCPUs (AMD EPYC, Intel Xeon).", "r²SCAN relaxation, 128 runs (160 atoms): 102 to 1,441 s each on 16 vCPUs (AMD EPYC, Intel Xeon).", "HSE06 single point, 4 runs (160 atoms): 375 to 519 s each on 16 vCPUs (AMD EPYC)."]}